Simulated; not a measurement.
{"formula": "AgZrVO5", "space_group": "C2/c", "property": "phonon spectrum", "method": {"name": "harmonic phonons by finite displacements in r²SCAN", "program": "Our DFT code for the forces and phonopy 4.13 for the dynamical matrices, with our own scripts for the force constants, their interpolation and the sums", "known_error": "In our tests of r²SCAN, 11 of 136 crystals with a measured structure had an imaginary mode, and in 7 crystals whose lowest mode was at 20i to 73i cm⁻¹, VASP's lay within 9 cm⁻¹ of it. Those tests had phonopy's usual interpolation, and not this one, which hasn't been tested against measurement. It's least sure for the softest sound waves, which it can make too stiff or too soft, above all in layers, chains or molecules."}, "notes": ["The force constants are from frozen waves at 6 distinct wavevectors, on a superlattice that is at least 11 Å across.", "The LO–TO splitting is from Born charges and ε∞ found by perturbation theory in our DFT code with r²SCAN.", "The optical frequencies at Γ are without the shift of the longitudinal modes.", "The zone's boundary is listed only where a wave doubles the cell.", "A negative frequency is an imaginary one.", "Wavevectors q are in the reciprocal axes of the conventional cell. After ≡ comes the shortest equivalent one.", "The remaining notes are on the crystal's structure and ground state.", "r²SCAN puts Cu's and Ag's filled d levels too high, so such a compound's gap is typically 0.8 to 1.5 eV too narrow, and can close."], "caution": "Some of these results are doubtful; see the notes after them.", "structure": {"cell": {"a": 7.407, "b": 8.914, "c": 7.714, "beta": 114.99}, "sites": [["Ag", "4e", 0, 0.3217, 0.25], ["Zr", "4a", 0, 0, 0], ["V", "4e", 0, 0.6652, 0.25], ["O", "4e", 0, 0.0725, 0.25], ["O", "8f", 0.0757, 0.2216, 0.6152], ["O", "8f", 0.1931, 0.4466, 0.8966]], "relaxed_in": "r²SCAN", "starting_structure": "a calculated one from the Alexandria database"}, "values": {"has_imaginary_modes": true, "most_imaginary_frequency_cm-1": -51, "most_imaginary_at": "Γ", "highest_frequency_cm-1": 946, "optical_frequencies_at_gamma_cm-1": [-51, -20, 36, 42, 44, 78, 79, 97, 107, 128, 131, 151, 151, 174, 193, 200, 204, 224, 240, 242, 261, 270, 283, 316, 321, 349, 359, 369, 377, 379, 388, 404, 420, 426, 433, 455, 670, 761, 768, 768, 773, 776, 881, 906, 915], "highest_longitudinal_frequency_at_gamma_cm-1": 918, "frequencies_at_zone_boundary_cm-1": {"q = (1/2, 1/2, 1/2)": [-46, 17, 24, 40, 42, 60, 71, 83, 88, 94, 116, 132, 135, 153, 166, 183, 184, 198, 206, 211, 235, 236, 243, 256, 263, 266, 308, 324, 353, 357, 375, 378, 392, 400, 401, 412, 417, 424, 596, 631, 760, 773, 781, 786, 836, 884, 912, 946], "q = (1, 0, 0) ≡ (0, 1, 0)": [-19, 5, 33, 42, 58, 58, 75, 87, 100, 112, 113, 113, 142, 149, 153, 177, 190, 190, 204, 204, 210, 229, 241, 262, 281, 288, 291, 325, 351, 362, 363, 370, 370, 389, 411, 432, 436, 439, 446, 663, 759, 771, 792, 804, 878, 886, 902, 926], "q = (1/2, 1/2, 0)": [-16, 21, 30, 42, 52, 58, 62, 65, 79, 104, 113, 125, 128, 133, 145, 164, 180, 186, 198, 203, 206, 242, 256, 269, 274, 291, 302, 326, 352, 353, 374, 377, 386, 392, 402, 415, 437, 452, 454, 678, 763, 772, 772, 784, 852, 888, 906, 944], "q = (0, 0, 1/2)": [-9, -9, 38, 38, 49, 49, 56, 56, 83, 83, 111, 111, 129, 129, 176, 176, 188, 188, 202, 202, 230, 230, 267, 267, 276, 276, 326, 326, 350, 350, 369, 369, 392, 392, 413, 413, 425, 425, 627, 627, 767, 767, 771, 771, 884, 884, 918, 918], "q = (1, 0, 1/2) ≡ (0, 1, 1/2)": [-7, -7, 40, 40, 62, 62, 94, 94, 117, 117, 125, 125, 147, 147, 171, 171, 188, 188, 216, 216, 225, 225, 255, 255, 267, 267, 310, 310, 351, 351, 371, 371, 394, 394, 404, 404, 423, 423, 596, 596, 762, 762, 801, 801, 882, 882, 914, 914]}, "dispersion_cm-1": {"(ζ, 0, 0)": {"ζ = 0": [-51, 0, 0, 0, 24, 36, 44, 44, 78, 79, 97, 107, 129, 131, 151, 151, 190, 193, 204, 224, 228, 240, 242, 269, 283, 316, 321, 326, 359, 363, 369, 377, 388, 402, 404, 420, 426, 434, 455, 670, 768, 768, 771, 776, 881, 906, 911, 915], "ζ = 1/2*": [-18, -11, 32, 42, 47, 54, 67, 80, 94, 99, 117, 128, 132, 136, 141, 153, 174, 199, 206, 211, 213, 244, 256, 268, 273, 287, 303, 326, 350, 355, 367, 372, 383, 392, 414, 418, 436, 439, 452, 680, 768, 769, 776, 785, 862, 891, 915, 923], "ζ = 1": [-19, 5, 33, 42, 58, 58, 75, 87, 100, 112, 113, 113, 142, 149, 153, 177, 190, 190, 204, 204, 210, 229, 241, 262, 281, 288, 291, 325, 351, 362, 363, 370, 370, 389, 411, 432, 436, 439, 446, 663, 759, 771, 792, 804, 878, 886, 902, 926]}, "(0, ζ, 0)": {"ζ = 0": [-51, -20, 0, 0, 0, 36, 42, 44, 79, 80, 97, 107, 128, 132, 151, 151, 174, 193, 200, 224, 226, 242, 261, 265, 270, 283, 316, 344, 349, 359, 375, 377, 379, 404, 415, 420, 433, 455, 461, 670, 761, 768, 773, 776, 873, 906, 915, 918], "ζ = 1/2*": [-28, 6, 30, 35, 42, 53, 61, 77, 86, 100, 111, 118, 128, 139, 152, 166, 167, 181, 202, 213, 219, 229, 261, 269, 277, 284, 308, 329, 351, 358, 364, 376, 393, 396, 400, 418, 441, 450, 454, 665, 760, 773, 784, 789, 869, 893, 907, 929], "ζ = 1": [-19, 5, 33, 42, 58, 58, 75, 87, 100, 112, 113, 113, 142, 149, 153, 177, 190, 190, 204, 204, 210, 229, 241, 262, 281, 288, 291, 325, 351, 362, 363, 370, 370, 389, 411, 432, 436, 439, 446, 663, 759, 771, 792, 804, 878, 886, 902, 926]}, "(0, 0, ζ)": {"ζ = 0": [-51, 0, 0, 0, 11, 36, 44, 44, 78, 79, 97, 107, 131, 135, 151, 159, 182, 193, 204, 224, 240, 242, 246, 267, 269, 283, 316, 321, 353, 359, 369, 377, 380, 388, 404, 420, 426, 455, 564, 670, 761, 768, 768, 776, 881, 899, 906, 915], "ζ = 1/4*": [-40, 12, 26, 37, 37, 45, 46, 57, 80, 81, 102, 109, 131, 139, 155, 172, 181, 187, 198, 219, 221, 258, 258, 261, 269, 281, 319, 323, 348, 362, 368, 375, 386, 387, 407, 417, 423, 445, 585, 659, 763, 768, 769, 774, 881, 891, 913, 917], "ζ = 1/2": [-9, -9, 38, 38, 49, 49, 56, 56, 83, 83, 111, 111, 129, 129, 176, 176, 188, 188, 202, 202, 230, 230, 267, 267, 276, 276, 326, 326, 350, 350, 369, 369, 392, 392, 413, 413, 425, 425, 627, 627, 767, 767, 771, 771, 884, 884, 918, 918]}}, "density_of_states": {"bin_width_cm-1": 50, "percent_of_modes": [8, 9, 10, 9, 8, 8, 4, 12, 8, 1, 1, 1, 1, 1, 0, 8, 0, 4, 4], "percent_imaginary": 2.4}, "mean_frequency_cm-1": null, "zero_point_energy_meV_per_atom": null, "vibrational_entropy_J_per_K_mol_atoms": null, "isochoric_heat_capacity_J_per_K_mol_atoms": null}, "ground_state": {"method": "r²SCAN", "program": "our DFT code", "energy_above_hull_meV_per_atom": 37, "magnetic_order": "none"}, "notes_on_the_results": {"notes": ["For the interpolation, each force constant, apart from the dipoles' part, which is summed by Ewald's method, is shared among its pair's periodic images, with weights that fall as the seventh power of their distance, and the shares are then adjusted to meet Born and Huang's conditions of rotational invariance and zero stress. That leaves the modes at the superlattice's own wavevectors as they were calculated.", "There are imaginary modes at 6 of the 6 wavevectors that were calculated. The lowest calculated mode is 51i cm⁻¹ at Γ. It has 70% of its kinetic energy on O, 18% on Ag and 12% on V. O moves furthest. So the crystal would distort at 0 K, unless zero-point motion prevents it. Heat can make such a structure stable, which harmonic phonons can't show.", "The sums over the modes don't count as values, since they need every mode to be real. With every imaginary mode, which is 2.4% of all, taken as a real one of the same size, the sums over the zone give a mean frequency of 336 cm⁻¹, a zero-point energy of 62.4 meV per atom, and at 298 K an entropy of 26.6 and a heat capacity of 19.4 J/(K·mol of atoms). The lowest gap in the spectrum runs from 684 to 759 cm⁻¹.", "The dispersion's lines are in the reciprocal axes of the conventional cell, and run from Γ up to the wave that doubles the primitive cell. A point with * is interpolated, which is least sure for the lowest branches, and can make a real mode imaginary, or an imaginary one real. At ζ = 0 the longitudinal modes have their shift for that direction."]}, "run_times": {"this_property": ["Our DFT code, r²SCAN single point (16 atoms, 128 k-points): 17 s on 4 vCPUs (AMD EPYC).", "Our DFT code, r²SCAN single point, 122 runs: from 10 s (16 atoms, 128 k-points) to 82 s (32 atoms, 64 k-points) on 16 vCPUs, summing to 53 min.", "Our DFT code, r²SCAN DFPT permittivity and Born charges with their ground state (16 atoms, 84 k-points, further k-points of its own for the field's response): 16 s on 16 vCPUs (AMD EPYC).", "phonopy, phonon spectrum and thermal properties from given force constants (16 atoms): 13 s on 4 vCPUs (Intel Xeon).", "phonopy, phonon spectrum and thermal properties from given force constants (16 atoms): 27 s on 1 vCPU (Intel Xeon).", "phonopy, phonon density of states from given force constants (16 atoms): 8 s on 1 vCPU (Intel Xeon).", "phonopy, phonon dispersion from given force constants (16 atoms): 1 s on 1 vCPU (Intel Xeon).", "Together these used 14 vCPU-hours."]}}